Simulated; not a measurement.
{"formula": "CsAcPo2", "space_group": "R-3m", "property": "Bader charges", "method": {"name": "r²SCAN+rVV10, with Bader's analysis of the density", "program": "our DFT code", "known_error": "In our tests on over 100 crystals, our DFT code's and VASP's mean charges of an element differed by 0.01 e in the median, and by about 0.3 e at most, in perchlorates, where our DFT code's match a calculation with all the electrons."}, "notes": ["A Bader charge is not an oxidation state: in a salt it's usually smaller, and in an alloy it also counts how the atoms share the space.", "Our own script averages the atoms' charges, and gives any maximum of the density on a bond between two like atoms of a non-metal or metalloid to those atoms.", "The values leave out spin–orbit coupling.", "The remaining notes are on the crystal's structure and ground state.", "Nearly all the compounds of Po from which the hull is built are copies of like elements' compounds, so a missing competing phase is likelier than usual.", "Without spin–orbit coupling, the gap in r²SCAN+rVV10 of a compound of Pb, Bi or Po can be far wider than the real one, as it is in PbTe and Bi₂Te₃.", "With spin–orbit coupling a gap in r²SCAN+rVV10 is usually too narrow, so it needn't be nearer the real one than the gap without."], "values": {"mean_charges_e": {"Cs": 0.75, "Ac": 1.86, "Po": -1.3}, "mean_basin_volumes_Å3": {"Cs": 42.5, "Ac": 29.1, "Po": 60.0}}, "structure": {"cell": {"a": 4.953, "c": 27.177}, "sites": [["Cs", "3a", 0, 0, 0], ["Ac", "3b", 0, 0, 0.5], ["Po", "6c", 0, 0, 0.236]], "relaxed_in": "r²SCAN+rVV10", "starting_structure": "a guess, made by putting other elements into another crystal's structure, with its cell estimated from like compounds, by learned potentials and a fit to DFT's volumes"}, "ground_state": {"method": "r²SCAN+rVV10", "program": "our DFT code", "energy_above_hull_meV_per_atom": 0, "magnetic_order": "none"}, "repeats": [{"of": "Bader's analysis", "report": ["The program critic2 divided VASP's r²SCAN+rVV10 density of our DFT code's structure among the atoms by Bader's method.", "Bader charges, in e, as each element's mean: Cs +0.74, Ac +1.85 and Po −1.30."]}], "run_times": {"this_property": ["Our DFT code, r²SCAN+rVV10 single point with Bader charges (4 atoms, 242 k-points): 34 s on 4 vCPUs (Intel Xeon)."]}}